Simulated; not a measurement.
{"formula": "Ge2TeSe", "space_group": "R3m", "property": "point defect", "of": {"defect": "F on Se's site"}, "method": {"name": "r²SCAN+rVV10 supercell at one k-point, searched from several starting structures in PBEsol, corrected for its size, and set against HSE06's band edges", "program": "VASP 6.6.1, with our DFT code for the band edges and the permittivity, and pydefect 0.10.1 for the correction", "known_error": "Twenty donors' levels were 0.15 eV from measured ones on average, but the seven deeper than 0.1 eV were 0.4 off and the worst 1.4; formation energies were 0.5 eV off for Schottky and Frenkel pairs, nearly all in halides, and a like calculation of neutral oxygen vacancies was 0.8 eV off."}, "notes": ["Charges from +1 to −1 were calculated, in a supercell of 48 atoms whose images lie 11.4 Å apart. There, at one mean-value k-point, away from Γ, VASP relaxed twelve defect structures with PBEsol, and then, with r²SCAN+rVV10, the best at each charge that the defect held. A relaxation stops, often at its first step in the second functional, once it is predicted to gain under 4 meV more in the first or 8 meV in the second, and that gain is counted. One that runs out of steps may have up to 50 meV left. The size correction (after Kumagai and Oba) uses a static permittivity of 16 to 26 by axis.", "The remaining notes are on the crystal's structure and ground state.", "With spin–orbit coupling a gap in r²SCAN+rVV10 is usually too narrow, so it needn't be nearer the real one than the gap without."], "caution": "Some of these results are doubtful; see the notes after them.", "structure": {"cell": {"a": 3.941, "c": 23.933}, "sites": [["Ge", "3a", 0, 0, 0], ["Ge", "3a", 0, 0, 0.17], ["Te", "3a", 0, 0, 0.5681], ["Se", "3a", 0, 0, 0.3864]], "relaxed_in": "r²SCAN+rVV10", "starting_structure": "a calculated one from the Alexandria database"}, "values": {"host_band_gap_eV": 0.45, "stable_charges": [1, 0, -1], "transition_levels": [{"charges": "+1/0", "above_valence_band_eV": 0.04, "below_conduction_band_eV": 0.42}, {"charges": "0/-1", "above_valence_band_eV": 0.18, "below_conduction_band_eV": 0.27}], "formation_energy_with_fermi_level_at_valence_band_top_eV": {"+1": 1.34, "0": 1.37, "-1": 1.55}, "formation_energy_with_fermi_level_in_mid_gap_eV": 1.33, "growth_for_these_energies": {"favours_the_defect": "most", "chemical_potentials_from_elements_at_0_K_eV": {"F": -3.33, "Se": -0.48}, "in_equilibrium_with": ["the phases into which the crystal would decompose, in its place", "elemental Ge", "solid GeSe from Alexandria", "solid Ge₃F₈ from the Materials Project"]}, "unpaired_electrons": {"+1": 0, "0": 1, "-1": 0}, "capture_of_a_carrier": {"charge_before": 0, "captures": "electron", "zero_phonon_line_eV": 0.27, "relaxation_energy_eV": 0.18, "mean_phonon_energy_meV": 16, "huang_rhys_factor": 11.3, "classical_barrier_to_nonradiative_capture_eV": 0.01, "emission_peak_if_radiative_eV": null, "emission_width_at_300_K_eV": null}}, "ground_state": {"method": "r²SCAN+rVV10", "program": "our DFT code", "energy_above_hull_meV_per_atom": 85, "magnetic_order": "none"}, "notes_on_the_results": {"notes": ["Aligned by the mean electrostatic potential, HSE06's valence-band top lies 0.03 eV below r²SCAN+rVV10's, and its conduction-band bottom 0.15 eV above r²SCAN+rVV10's, whose gap is 0.26 eV with the supercell's settings. These values leave out spin–orbit coupling, which narrows the ground state's gap by 0.14 eV. Unless it is said below, a deep level stays put while those edges move, so its depth changes by that edge's shift.", "At a charge of +1, it has 2 Ge at 2.09 Å, where Se had 3 Ge at 2.61 Å (of which 1 Ge is now 3.46 Å away), and lies 0.8 Å off the site. At a charge of 0, with one unpaired electron and 61% of the atoms' spin on three Ge, it has 2 Ge at 1.86 to 2.79 Å, where Se had 3 Ge at 2.61 Å (of which 1 Ge is now 3.03 Å away), and lies 0.9 Å off the site, and one Ge atom has moved 1.1 Å off its site. At a charge of −1, it has 1 Ge at 1.85 Å, where Se had 3 Ge at 2.61 Å (of which 2 Ge are now 2.83 to 3.02 Å away), and lies 1.0 Å off the site, and one Ge atom has moved 1.0 Å off its site.", "These energies put the crystal 85 meV per atom above its competing phases of other formulas, so it is taken as level with them, which narrows the chemical potentials' range or fixes them.", "At a charge of 0 the defect can capture an electron from the conduction-band bottom, which frees 0.27 eV. The atoms then move, by 4.1 amu^½ Å in mass-weighted distance, and give 0.18 eV to phonons, so the emission peaks at 0.10 eV. Of that relaxation, 0.03 eV is the correction for the cell's size, mostly for the ions' polarisation beyond it. The motion and its forces are only those within the cell. By the forces that set off that motion, the phonons' mean energy is 16 meV, and so the Huang–Rhys factor is 11. That makes the band 0.12 eV wide at half its height in the cold, and 0.23 eV at 300 K. The two states' parabolas cross 0.01 eV up, which is the classical barrier to capture without light. Any error in HSE06's gap passes into these energies. Stiff modes rule the phonons' mean energy, so the Huang–Rhys factor is a lower bound. By these energies so much of what the capture frees goes to phonons that it would hardly give light, so its peak and width are only for information. In our tests in GaN, this method's emission peaks were 0.15 to 0.9 eV too low.", "F₂ is taken as no richer than at 1000 K and 1 bar, and all else is at 0 K. No growth is in equilibrium with so unstable a crystal. Its own atoms' chemical potentials are on average 0.09 eV higher than those that are used, and one element's may be many times that, which would shift the formation energies, but not the levels.", "The level (+1/0) lies so near the valence-band top that the charge +1 may not be stable. The charge 0 is stable by only 0.07 eV, which is within this method's error, so it may not be stable at all. Only the nearest neighbours are listed, so longer bonds may be left out.", "The remaining notes are on the crystal's structure and ground state.", "Another structure of this formula, one from the Materials Project in space group R-3m, whose strongest bonds, judged by their lengths, form a three-dimensional network, lies 11 meV per atom below the crystal.", "In r²SCAN+rVV10, a gap as narrow as this crystal's is often half the real one, or less."]}, "run_times": {"this_property": ["Our DFT code, r²SCAN single point, 2 runs (4 atoms): 5 s (100 k-points) and 7 s (432 k-points) on 4 vCPUs (AMD EPYC).", "Our DFT code, r²SCAN single point with band energies, 6 runs (4 atoms, 256 k-points): from 6 s (bands at 23 k-points) to 10 s (bands at 152 k-points) on 4 vCPUs (AMD EPYC), summing to 45 s.", "Our DFT code, HSE06 single point with band energies (4 atoms, 196 k-points, bands at 6 k-points): 80 s on 16 vCPUs (AMD EPYC).", "Our DFT code, r²SCAN DFPT Γ-point phonons, permittivity and Born charges with their ground state (4 atoms, 256 k-points, 864-point k-mesh for the density and further k-points of its own for the field's response): 37 s on 16 vCPUs (AMD EPYC).", "pydefect, finite-size charge corrections, 13 runs: 2 to 3 s each on 4 vCPUs (AMD EPYC), summing to 36 s.", "Its runs, timed or not, include those on the perfect crystal, and any on an element, but not those behind its hull of competing phases."]}}